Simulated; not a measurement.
{"formula": "SrV4S7", "space_group": "P2_1/c", "property": "magnetic ground state among collinear orders", "method": {"name": "r²SCAN", "program": "dft", "known_error": "On metals of V to Ni other than oxides and halides in our tests, it told rightly whether a magnet has a net moment or is an antiferromagnet in 82 of 96, made strong magnets' net moments 14% too large on average, and gave moments to 13 of 22 that have no magnetic order. Its competing phases and elements may have used any of our builds. Put on one zero, their energies agreed within 0.13 meV per atom in nine of ten, but about one magnetic run in fifty ended in another state."}, "notes": ["The moments are spins alone, and a site's is that within a sphere whose radius is about 0.4 of its atom's shortest bond.", "A label such as V1 counts that element's sites, in the structure's order.", "Plain r²SCAN's moments in the antiferromagnetic metals that we tested were about right where the measured ones are large, but 1 to 2 μB too high where those are about 2 μB or less. Plain r²SCAN also gives moments, small or large, to many metals that have no magnetic order.", "Without a U, r²SCAN can turn an insulating sulfide or selenide with moments into a metal, as r²SCAN did GaV₄S₈ in our tests, though most such metals had no gap in HSE06 either.", "r²SCAN's large moments on V made several metals' volumes over 5% too large in our tests."], "caution": "Some of these results are doubtful; see the notes after them.", "structure": {"cell": {"a": 6.765, "b": 22.652, "c": 5.943, "beta": 90.35}, "sites": [["Sr", "4e", 0.1256, 0.17, 0.4401], ["V", "4e", 0.1341, 0.5001, 0.293], ["V", "4e", 0.3644, 0.7471, 0.3887], ["V", "4e", 0.3644, 0.626, 0.7719], ["V", "4e", 0.3815, 0.0039, 0.2309], ["S", "4e", 0.1236, 0.066, 0.0867], ["S", "4e", 0.1242, 0.7014, 0.6455], ["S", "4e", 0.1247, 0.5541, 0.9193], ["S", "4e", 0.3617, 0.6702, 0.1294], ["S", "4e", 0.3737, 0.566, 0.4353], ["S", "4e", 0.3752, 0.0598, 0.5875], ["S", "4e", 0.3972, 0.2021, 0.8501]], "relaxed_in": "r²SCAN", "starting_structure": "a calculated one from the Open Quantum Materials Database"}, "values": {"magnetic_order": "antiferromagnetic", "kind_of_order_is_decided_in_this_method": true, "net_moment_μB_per_formula_unit": 0.0, "site_moments_μB": {"V1": [1.58, -1.58], "V2": [1.57, -1.57], "V3": [1.75, -1.75], "V4": [1.57, -1.57], "S1": [0.08, -0.08], "S2": [0.03, -0.03], "S3": [0.05, -0.05], "S4": [0.09, -0.09], "S5": [0.06, -0.06], "S7": [0.03, -0.03]}, "list_of_orders": [{"order": "spins opposed in none of the V2–V3 pairs at 2.94 Å, none of the V3–V4 pairs at 3.00 Å, none of the V4–V4 pairs at 3.14 Å, all of the V1–V4 pairs at 3.20 Å, none of the V3–V4 pairs at 4.37 Å, all of the V1–V3 pairs at 4.44 Å, all at 4.48 Å, all at 4.50 Å and none of the V3–V3 pairs at 6.60 Å", "energy_meV_per_magnetic_atom": 0}, {"order": "the ground state's order (spins opposed in none of the V2–V3 pairs at 2.94 Å, none of the V3–V4 pairs at 3.00 Å, all of the V4–V4 pairs at 3.14 Å, none of the V1–V4 pairs at 3.20 Å, all of the V3–V4 pairs at 4.37 Å, none of the V1–V3 pairs at 4.44 Å, all at 4.48 Å, none at 4.50 Å and all of the V3–V3 pairs at 6.60 Å)", "energy_meV_per_magnetic_atom": 2.2}, {"order": "spins opposed in none of the V2–V3 pairs at 2.94 Å, half of the V3–V4 pairs at 3.00 Å, none of the V4–V4 pairs at 3.14 Å, all of the V1–V4 pairs at 3.20 Å, half of the V3–V4 pairs at 4.37 Å, half of the V1–V3 pairs at 4.44 Å, half at 4.48 Å, half at 4.50 Å and none of the V3–V3 pairs at 6.60 Å", "energy_meV_per_magnetic_atom": 2.5}, {"order": "spins opposed in all of the V2–V3 pairs at 2.94 Å, none of the V3–V4 pairs at 3.00 Å, none of the V4–V4 pairs at 3.14 Å, all of the V1–V4 pairs at 3.20 Å, none of the V3–V4 pairs at 4.37 Å, all of the V1–V3 pairs at 4.44 Å, all at 4.48 Å, all at 4.50 Å and none of the V3–V3 pairs at 6.60 Å", "energy_meV_per_magnetic_atom": 13.3}]}, "ground_state": {"method": "r²SCAN", "program": "dft", "energy_above_hull_meV_per_atom": 37}, "notes_on_the_results": {"notes": ["By their coarse meshes of k-points, the list's energies can be several meV off.", "Spins are parallel out to 3.09 Å, and opposed in all of the V4–V4 pairs at 3.19 Å and in all of the V1–V4 pairs at 3.28 Å. The pairs that S bridges at over 140° are V–S–V at 4.58 Å (157°), all parallel.", "This is the lowest state found from 71 collinear starts. The list's distances and energies, per V, are from rougher runs with fewer k-points, on the structure relaxed from parallel spins. With the two compared states relaxed and with the full k-points, this state lies 18.2 meV per V below the state that parallel spins led to. The order that is lowest in the list ends 18.2 meV per V above this one. Some spins of a parallel start turned over by themselves, so there is no relaxed parallel state to compare with. The list leaves out further states, from +2.9 up.", "This order ends lower than in the list, after a relaxation that strains the crystal by up to 1.5% and shifts atoms by up to 0.11 Å."]}}